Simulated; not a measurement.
{"formula": "Ni3Pt", "space_group": "Pmmm", "property": "surface energy and work function", "of": {"face": "(0 0 1)", "termination": "half a plane of Ni, with Ni at 1.21 Å and Pt at 2.57 Å beneath it as cut"}, "method": {"name": "r²SCAN on a slab", "program": "dft", "known_error": "In our r²SCAN tests on four faces of Fe and Ni, work functions were 0.25 to 1.0 eV too low, and Fe's mean surface energy matched measurement; other magnets' are untested."}, "notes": ["The slab was started in the crystal's magnetic order, and no other was tried at the face.", "The surface stress is rough: in our test on one face of a metal, it went from 0.8 to 1.9 N/m with the mesh and the thickness.", "The moments are sizes, for each element's outermost atoms, however deep those lie. Each is within a sphere whose radius is about 0.4 of its atom's shortest bond, so a change in that bond at the face changes the value by that alone.", "The cut leaves half of one plane on each side, and a face that ends in a whole plane can have very different values.", "The cut breaks 54.0 Ni–Ni (2.41 to 2.51 Å) and 10.8 Ni–Pt (2.57 Å) bonds per nm², for the two new faces together.", "The slab is bare and stoichiometric. A learned potential (PET-OMat) chose its cut and starting positions, from which r²SCAN relaxed it. A reconstruction may have been missed, and no other thickness was tried.", "The values leave out spin–orbit coupling.", "The remaining notes are on the crystal's structure and ground state.", "r²SCAN can give a metal moments that are too large, or that the real one lacks, and can choose the wrong order."], "values": {"surface_energy_J_per_m2": 2.42, "work_function_eV": 4.34, "tensile_surface_stress_averaged_over_directions_N_per_m": 1.5, "outer_atoms_move_out_from_slab_middle_A": {"Ni": -0.12}, "moment_within_spheres_of_topmost_atoms_μB": {"Ni": 0.98, "Pt": 0.36}, "their_moment_within_spheres_in_the_crystal_μB": {"Ni": 0.88, "Pt": 0.37}}, "structure": {"cell": {"a": 2.622, "b": 3.531, "c": 5.146}, "sites": [["Ni", "1a", 0, 0, 0], ["Ni", "2t", 0.5, 0.5, 0.2346], ["Pt", "1c", 0, 0, 0.5]], "relaxed_in": "r²SCAN", "starting_structure": "a calculated one from the Alexandria database", "slab": {"atoms": 24, "thickness_A": 15.4, "surface_cell": {"a": 2.62, "b": 7.06, "gamma": 90.0}}}, "ground_state": {"method": "r²SCAN", "program": "dft", "energy_above_hull_meV_per_atom": 34, "magnetic_order": "ferromagnetic"}, "notes_on_the_results": {"notes": ["Another cut of this face gives 2.36 J/m², as the mean of its two sides.", "Another cut of this face gives 2.35 J/m², as the mean of its two sides.", "The remaining notes are on the crystal's structure and ground state.", "The crystal lies 34 meV per atom above another structure of this formula, one from the Materials Project in space group Pm-3m."]}, "run_times": {"this_property": ["The learned potential PET-OMat, first guess at the structure, which DFT may not use (4 atoms): 9 s on 4 vCPUs (AMD EPYC).", "The learned potential PET-OMat, screening and relaxations of candidate slabs, 3 runs (at most 96 atoms): from 21 s (1 face) to 1.8 min (12 faces) on 16 vCPUs (AMD EPYC), summing to 2.6 min.", "r²SCAN relaxation in a fixed cell, 6 runs (spin-polarised, cell with vacuum): from 45 s (20 atoms, 63 k-points, 4 steps) to 1.8 min (24 atoms, 84 k-points, 4 steps) on 16 vCPUs (AMD EPYC), summing to 6.7 min.", "r²SCAN single point, 11 runs (spin-polarised): from 17 s (4 atoms, 4,368 k-points) to 2.4 min (24 atoms, 168 k-points, cell with vacuum) on 16 vCPUs (AMD EPYC), summing to 11 min.", "Together these used 5.4 vCPU-hours.", "These runs were for 6 cuts of its faces together."]}}